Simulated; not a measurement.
{"formula": "Y2W2C3", "space_group": "C2/m", "property": "optical response and colour of a metal", "method": {"name": "r²SCAN", "program": "dft", "known_error": "In our tests on 21 metals, its reflectance near 633 nm missed the measured one by 4 percentage points in the median, but by 19 to 28 in copper, TiN and AuAl₂, and in an earlier test by 38 in VN."}, "notes": ["The spectrum is that of independent particles, without local fields or spin–orbit coupling. The free electrons' damping isn't calculated, but taken as 0.1 eV. The transitions between bands are smeared by 0.1 eV, and their lifetimes, which would smooth peaks and dips, are left out.", "A reflectance is a flat surface's at normal incidence, and the colour is that of its mirror reflection in daylight. They and ε are means over polarisations. The film is free-standing and has that mean ε, and the sunlight is AM1.5G. The sphere is far smaller than the wavelength, and a value for a range is a mean over photon energy.", "The lowest plasmon is taken as the first energy at which ε₁ rises through zero with an ε₂ under 2, or under 5 if that zero is sharp. The strongest peak of energy loss can lie far higher. Over 8 eV ε₁ often grazes zero, so the plasmon can be many eV wide, and another zero could have counted. Its energy hasn't been tested against measurement."], "caution": "The crystal's structure or ground state is in some doubt; see the notes after the results.", "values": {"unscreened_plasma_energy_of_free_electrons_eV": 2.91, "least_unscreened_plasma_energy_over_polarisations_eV": 2.41, "polarisation_of_plasmon_and_onset": "in the direction in which the crystal conducts best", "lowest_plasmon_eV": 18.78, "interband_onset_eV": null, "reflectance_percent": {"450 nm": 38, "550 nm": 42, "633 nm": 45, "650 nm": 46}, "permittivity_at_633_nm": {"ε1": 3.6, "ε2": 15}, "interband_ε2": {"0.5 eV": 32, "0.75 eV": 29, "1 eV": 24, "1.25 eV": 22, "1.5 eV": 18, "2 eV": 15, "3 eV": 11, "5 eV": 8.5}, "colour_CIELAB": {"L*": 71, "a*": 3, "b*": 4, "C*": 5}, "sunlight_absorbed_by_an_opaque_piece_percent": 52, "daylight_through_a_10_nm_film_percent": 34, "width_of_hyperbolic_range_eV": 0.0, "absorption_of_a_small_sphere_in_water_um2_per_um3": {"400 to 700 nm": 15, "700 to 1350 nm": 6.5}, "mean_interband_ε2_from_800_to_2500_nm": 25}, "structure": {"cell": {"a": 11.317, "b": 3.385, "c": 5.688, "beta": 107.23}, "sites": [["Y", "4i", 0.3866, 0, 0.6754], ["W", "4i", 0.1505, 0, 0.876], ["C", "2a", 0, 0, 0], ["C", "4i", 0.2721, 0, 0.24]], "relaxed_in": "r²SCAN", "starting_structure": "a guess, made by putting other elements into another crystal's structure, and relaxing or resizing it with learned potentials"}, "ground_state": {"method": "r²SCAN", "program": "dft", "energy_above_hull_meV_per_atom": 37, "magnetic_order": "none"}, "notes_on_the_results": {"notes": ["The free electrons' plasma energy is 2.91 eV (3.2 at 25° from c, 3.1 along b and 2.4 at 42° from a). The plasmon is given for light polarised in the direction in which the crystal conducts best. That polarisation's ε₁ first rises through zero at 1.61 eV, but with an ε₂ of 12 that is too damped to count as a plasmon. The lowest zero that is sharp, or has little loss, is the plasmon at 18.78 eV.", "For light polarised in the direction in which the crystal conducts best, the ε₂ of the transitions between bands is already over 1 at 0.3 eV, the lowest energy that is looked at, so no onset is given. A clear window, in which it stays under 1 just above the plasmon, is looked for only where the plasmon lies under 5 eV.", "At 633 nm, by axis, ε is −1.4 + 16i at 52° from a, 4.6 + 11i at 35° from c and 7.6 + 17i along b. Depending on the polarisation, the reflectance runs from 38 to 52%, a contrast of 14 points.", "The absorption of a small sphere of it in water has no strong, clear peak between 0.5 and 5 eV, but rises to 39 μm² per μm³ by 5 eV. The sphere's plasmon needs ε₁ near −3.5 and a small ε₂.", "From 0.37 eV to 2.20 eV, ε₁ is negative for one polarisation and positive for another, and that is the widest of several such stretches. But to count as hyperbolic it has to be larger in size than ε₂ in both, and no such range is 0.05 eV wide. Within that stretch it comes nearest at 0.46 eV, where ε is −21 + 49i at 30° from c and 14 + 31i at 47° from a.", "The remaining notes are on the crystal's structure and ground state.", "The crystal lies 37 meV per atom above another structure of this formula, one from OQMD in space group C2/m too but with its atoms arranged differently."]}, "run_times": {"this_property": ["r²SCAN single point with independent-particle optics (7 atoms, 600 k-points, 85 bands, k·p interpolation between the k-points): 68 s on 4 vCPUs (AMD EPYC)."]}}